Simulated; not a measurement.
{"formula": "WRu2P", "space_group": "P4/mmm", "property": "electric field gradients and quadrupole couplings", "method": {"name": "r²SCAN", "program": "dft", "known_error": "In our tests on 74 crystals, 83 quadrupole couplings of various elements lay typically 10% from the measured ones, and within 25% four times in five, though small ones can be far off."}, "notes": ["The gradients are for atoms at rest. Vzz is the tensor's principal value of largest size. A coupling is the size of eQVzz/h, for the isotope's tabulated quadrupole moment Q (Stone, IAEA, INDC(NDS)-0833, 2021).", "Spin–orbit coupling is left out, which can move the gradients at and beside W. In our tests it moved some heavy elements' by next to nothing, and Bi's in Bi₂Se₃ by over half.", "We haven't compared a gradient at W with measurement, so the known error doesn't cover it."], "caution": "Some of these results are doubtful; see the notes after them.", "values": {"sites": {"W": {"Vzz_1e21_V_per_m2": 5.26, "asymmetry": 0.0}, "Ru": {"Vzz_1e21_V_per_m2": -1.76, "asymmetry": 0.0, "Vzz_axis": "along c", "isotope": "101Ru", "quadrupole_coupling_size_MHz": 19.6, "highest_NQR_line_MHz": 5.88}, "P": {"Vzz_1e21_V_per_m2": -0.83, "asymmetry": 0.0}}}, "structure": {"cell": {"a": 2.82, "c": 6.742}, "sites": [["W", "1a", 0, 0, 0], ["Ru", "2h", 0.5, 0.5, 0.2896], ["P", "1b", 0, 0, 0.5]], "relaxed_in": "r²SCAN", "starting_structure": "a calculated one from the Alexandria database"}, "ground_state": {"method": "r²SCAN", "program": "dft", "energy_above_hull_meV_per_atom": 124, "magnetic_order": "none"}, "notes_on_the_results": {"notes": ["By Löwdin's projections, Ru's d orbitals hold 7.39 electrons, and dxy + dx²−y² − (dxz + dyz)/2 − dz² is 0.00, with z along the axis of Vzz. These counts move charge from anions to cations, so they compare only between sites with like neighbours, and to about 0.03 electron. A positive imbalance makes Vzz more positive, but uneven p orbitals, which aren't counted, often outweigh it.", "At W and P, a coarser mesh of k-points may change the gradient by up to a quarter, or by 0.04 × 10²¹ V/m² where it is small."]}, "run_times": {"this_property": ["r²SCAN single point with electric field gradients (4 atoms, 18,502 k-points): 14 s on 16 vCPUs (AMD EPYC).", "r²SCAN single point with electric field gradients (4 atoms, 7,056 k-points): 19 s on 4 vCPUs (AMD EPYC).", "r²SCAN single point (4 atoms, 3,888 k-points): 14 s on 4 vCPUs (AMD EPYC).", "Together these used 5.9 vCPU-minutes."]}}